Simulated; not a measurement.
{"material": "amorphous Al₅₅Hf₃₅Si₁₀ oxide", "nominal_atomic_percent": {"Al": 20.18, "Hf": 12.84, "O": 63.3, "Si": 3.67}, "how_its_cells_were_made": "The learned potential PET-MAD-S 1.6 cooled 6 melts of about 100 atoms (starting temperature 4100 to 4400 K) at 91 to 97 K/ps, with its pressure corrected to DFT's, to 45% of their starting temperature, and then to 300 K in a few ps. VASP, in r²SCAN+rVV10 without spin, then relaxed each glass's atoms and volume at 0 K. Springs kept the hot anions from pairing. So fast a quench leaves more disorder than a real glass has, and the composition may really crystallise or unmix.", "cell": "Number 6 of 6. One cell's values scatter about the glass's.", "atoms_in_the_cell": {"Al": 20, "Hf": 13, "O": 64, "Si": 4}, "structure": {"method": "A learned potential's quench, last relaxed in r²SCAN+rVV10 by our DFT code.", "cubic_cell_side_angstrom": 10.503, "positions_angstrom": {"Al": [[9.15, 2.11, 10.12], [5.48, 5.63, 7.81], [8.0, 10.32, 8.06], [9.74, 1.56, 2.91], [6.34, 2.73, 7.44], [4.89, 0.49, 7.68], [3.29, 7.29, 9.55], [4.27, 7.69, 3.03], [4.35, 3.31, 9.77], [4.62, 3.33, 2.18], [7.26, 4.56, 9.91], [6.03, 5.03, 4.61], [7.97, 9.59, 0.08], [5.93, 10.09, 4.74], [7.69, 7.43, 7.78], [4.79, 8.15, 5.97], [5.07, 6.13, 0.54], [6.43, 2.14, 3.77], [2.0, 6.11, 1.58], [1.35, 3.16, 8.33]], "Hf": [[3.05, 0.69, 3.4], [3.97, 3.5, 5.87], [9.39, 5.74, 4.5], [10.0, 4.78, 1.27], [7.14, 6.82, 2.53], [0.64, 0.26, 6.46], [1.04, 3.1, 4.63], [9.23, 4.96, 7.72], [8.63, 2.22, 5.76], [2.04, 6.06, 6.63], [0.39, 7.8, 9.52], [1.55, 2.38, 0.81], [1.57, 8.3, 4.25]], "O": [[9.21, 0.71, 7.0], [6.12, 2.42, 2.0], [0.56, 6.46, 0.52], [5.0, 1.76, 10.21], [6.57, 0.93, 7.97], [5.1, 3.59, 3.93], [3.29, 6.45, 0.55], [9.49, 10.47, 2.37], [4.52, 2.22, 7.29], [10.3, 1.47, 4.81], [1.14, 1.73, 2.83], [0.64, 6.68, 5.23], [6.81, 0.17, 0.83], [0.78, 4.75, 7.78], [1.54, 4.38, 1.41], [1.37, 2.16, 6.86], [2.39, 8.68, 10.18], [8.34, 7.68, 4.24], [8.08, 8.46, 1.64], [2.94, 2.18, 4.74], [8.07, 3.23, 7.57], [7.28, 5.77, 8.51], [2.0, 10.23, 5.02], [5.73, 3.96, 8.83], [5.38, 7.56, 1.6], [5.08, 9.89, 6.32], [10.22, 9.23, 5.31], [3.6, 10.3, 8.55], [5.83, 4.51, 6.27], [8.74, 0.48, 9.61], [7.48, 8.82, 9.06], [1.02, 9.81, 8.3], [5.37, 8.5, 4.3], [7.67, 10.21, 4.69], [6.8, 5.6, 0.81], [9.84, 2.54, 1.29], [3.11, 7.62, 5.77], [5.28, 6.2, 3.61], [9.07, 4.55, 9.95], [3.17, 9.21, 3.04], [8.09, 8.87, 6.76], [3.71, 5.07, 7.29], [9.09, 6.11, 2.33], [7.56, 5.08, 3.89], [4.58, 4.33, 0.76], [0.23, 2.53, 9.49], [2.61, 6.79, 3.08], [3.36, 2.17, 1.93], [7.45, 2.71, 10.39], [9.79, 3.94, 5.76], [9.92, 9.03, 0.27], [4.88, 6.6, 9.28], [5.88, 7.18, 6.91], [8.51, 6.14, 6.32], [9.51, 7.02, 8.43], [2.65, 3.19, 9.51], [5.15, 0.81, 3.79], [0.29, 8.22, 2.72], [1.9, 0.62, 0.04], [2.31, 4.53, 5.28], [6.6, 2.18, 5.61], [8.21, 2.21, 3.67], [2.01, 7.04, 8.4], [10.46, 4.26, 3.38]], "Si": [[6.35, 1.64, 0.55], [2.27, 10.1, 9.39], [8.6, 8.97, 5.2], [9.66, 8.97, 1.9]]}}, "density": {"method": "The volume that VASP's r²SCAN+rVV10 gave after the learned potential's quench.", "known_error": "It was 4% from the measured density (root mean square) in 45 oxide glasses and dense films.", "g_per_cm3": 5.73}, "thermal_conductivity": {"method": "Calculated by the harmonic theory of Allen and Feldman, in r²SCAN+rVV10 without spin, by our plane-wave PAW DFT code. That relaxed the cell's atoms again at its volume, to 0.003 eV/Å, and found its force constants by perturbation theory, at 500 eV and Γ. They were interpolated to 4×4×4 wavevectors, with the long-ranged forces of the Born charges. A mode's diffusivity sums its couplings to the others by the heat flux, and we gave that sum's delta function a Gaussian's standard deviation of 1.4 meV, which is four spacings of the lower half of the modes. The modes have Bose–Einstein statistics, and the structure is frozen at every temperature. Anharmonicity, the long free paths of sound waves, any electrons' heat and a film's interfaces are left out.", "known_error": "It usually reads low, and it failed its check on films. For about 55 bulk oxide glasses at room temperature, it gave a median 0.8 of the measured value, and 0.65 to 1.1 for eight in ten. About a quarter of those were measured as diffusivities, which we multiplied by our own heat capacities. For 19 oxide and nitride films the median was 0.8 too, but that range was 0.5 to 1.6, and it predicted the changes between one laboratory's films no better than assuming none. In–Zn and In–Ga–Zn oxides read 0.45 to 0.75, and no oxide of Hf or Zr could be checked. Other temperatures are nearly unchecked, and the cold values can be much lower still, as Si₃N₄'s was at 100 K.", "at_300_k_w_per_m_k": 0.944, "along_x_y_and_z_at_300_k_w_per_m_k": [0.957, 0.964, 0.911], "by_temperature_w_per_m_k": {"100 K": 0.38, "150 K": 0.577, "200 K": 0.735, "250 K": 0.855, "300 K": 0.944, "400 K": 1.06, "500 K": 1.13, "600 K": 1.17}}, "dielectric_response": {"method": "Perturbation theory in r²SCAN+rVV10 by our DFT code, on a shifted 2×2×2 mesh, with the ions' part from the harmonic modes at Γ. One soft mode can dominate that part in a cell.", "known_error": "These weren't themselves checked against measurements. In 356 oxide cells both constants were a median 2% above those of a method in VASP, whose static constant erred by about 25% against measured oxides. That one was 1.6 to 1.8 times too high for five of nine films with much La or Zr, and only 0.4 to 0.6 of the four highest measured constants, those of Nb₂O₅, SrTa₂O₆, LaLuO₃ and a bismuth borate.", "electronic_dielectric_constant": 3.37, "static_dielectric_constant": 10.8, "mean_born_charges_e": {"Al": 2.91, "Hf": 4.67, "O": -2.07, "Si": 3.45}}, "run_times": ["r²SCAN+rVV10 relaxation, perturbation theory with a field and Allen–Feldman sums in our DFT code (101 atoms): 573 s on 16 vCPUs (AMD EPYC)."]}